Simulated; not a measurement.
{"formula": "Al4C2SeS", "space_group": "I-4", "property": "vacancy", "of": {"defect": "Se vacancy", "charge": 0}, "method": {"name": "r²SCAN supercell, relaxed in a fixed cell", "program": "dft", "known_error": "In 25 pure metals the vacancy's energy was 0.3 eV from the measured one on average and up to 1.1 eV off, and five vacancies other than O's in compounds with a gap were 0.2 to 1.1 eV too low; no alloy or metallic compound was checked, and of magnetic compounds only two oxides, whose O vacancies were 0.3 and 0.9 eV too high."}, "notes": ["It is in a supercell of 64 atoms that repeats every 10.2 Å.", "In the compound the chemical potential of Se is at most its element's, and wherever it is lower, the vacancy costs less by as much.", "Only the neutral defect was calculated, though in a crystal with a gap a charged one may cost less.", "The remaining notes are on the crystal's structure and ground state.", "The gap in r²SCAN is typically 20 to 30% too narrow, by our tests."], "structure": {"cell": {"a": 5.099, "c": 9.741}, "sites": [["Al", "8g", 0.1685, 0.2448, 0.1273], ["C", "2a", 0, 0, 0], ["C", "2c", 0, 0.5, 0.25], ["Se", "2b", 0, 0, 0.5], ["S", "2d", 0, 0.5, 0.75]], "relaxed_in": "r²SCAN", "starting_structure": "a calculated one from the Open Quantum Materials Database"}, "values": {"formation_energy_with_its_atom_put_in_its_element_eV": 4.12, "the_same_with_no_atom_moved_eV": 4.38, "element_as": "trigonal Se (space group P3_121)", "change_of_net_moment_muB": 0.0}, "ground_state": {"method": "r²SCAN", "program": "dft", "energy_above_hull_meV_per_atom": 8, "magnetic_order": "none"}, "notes_on_the_results": {"notes": ["Relaxing moves the nearest atoms: 4 Al by 0.16 Å inwards.", "The crystal's gap in r²SCAN is 1.87 eV, and the vacancy leaves 2.0 electrons in it, about 0.7 eV above the valence band.", "A learned potential (PET-OMat) gave DFT its first guess. It also pushed the atoms around this vacancy to look for other minima, and the lowest that it reached in that way led DFT to the same energy as another starting structure."]}, "run_times": {"this_property": ["The learned potential PET-OMat, relaxations of a supercell with a vacancy (63 atoms, 1 defect position): 34 s on 16 vCPUs (AMD EPYC).", "r²SCAN relaxation in a fixed cell, 3 runs (9 k-points): from 14 s (63 atoms, 5 steps) to 17 s (64 atoms, 4 steps) on 16 vCPUs (AMD EPYC), summing to 46 s.", "r²SCAN single point, 5 runs (63 atoms): from 12 s (16 k-points) to 20 s (9 k-points, spin-polarised) on 16 vCPUs (AMD EPYC), summing to 80 s.", "r²SCAN single point, 3 runs: from 6 s (8 atoms, 72 k-points) to 29 s (63 atoms, 9 k-points) on 4 vCPUs (AMD EPYC), summing to 43 s.", "Together these used 46 vCPU-minutes.", "Its runs, timed or not, include those on the perfect crystal, but not any shared ones behind its element's energy."]}}